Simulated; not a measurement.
{"formula": "CuGeON", "space_group": "Pmc2_1", "property": "spin–orbit splittings at the band edges", "method": {"name": "r²SCAN with spin–orbit coupling", "program": "dft", "known_error": "In our tests on 11 semiconductors with no atom heavier than tellurium, r²SCAN's split-off energies were typically 5% under the measured ones (in Carrier and Wei, arXiv:cond-mat/0403409), while its gaps are usually too narrow, and its spin splittings have had only one test against measurement (Sakano et al., arXiv:1205.3005)."}, "notes": ["The bands, and so the gap, were made self-consistent with spin–orbit coupling, with no atom moved.", "Coordinates of k are in the reciprocal axes of the conventional cell.", "The remaining notes are on the crystal's structure and ground state.", "r²SCAN puts Cu's and Ag's filled d levels too high, so such a compound's gap is typically 0.6 to 1.1 eV too narrow, and can close."], "structure": {"cell": {"a": 3.066, "b": 6.745, "c": 5.1}, "sites": [["Cu", "2a", 0, 0.0112, 0], ["Ge", "2b", 0.5, 0.3512, 0.3187], ["O", "2b", 0.5, 0.4207, 0.6531], ["N", "2a", 0, 0.2054, 0.2626]], "relaxed_in": "r²SCAN", "starting_structure": "a calculated one from the Open Quantum Materials Database"}, "values": {"r²SCAN_gap_without_the_coupling_eV": 1.17, "r²SCAN_gap_with_the_coupling_eV": 1.17, "valence_top_at": "near k = (0.5, 0.08, 0)", "conduction_bottom_at": "Γ", "valence_spin_splitting_meV": 6, "valence_spin_splitting_coefficient_α_eV_Å": "under 0.05", "conduction_spin_splitting_meV": 0, "conduction_spin_splitting_coefficient_α_eV_Å": "under 0.05"}, "ground_state": {"method": "r²SCAN", "program": "dft", "energy_above_hull_meV_per_atom": 102, "magnetic_order": "none"}, "notes_on_the_results": {"notes": ["Without the coupling, neither edge is a threefold level that lies clear of the other bands, so no split-off energy is given.", "Spins at the valence edge: the band's two branches lie 6.0 meV apart. The edge lies 0.078 Å⁻¹ from the zone-boundary point k = (0.5, 0, 0), where time reversal makes them meet, and 1.4 meV higher than the band there. Near that point they have no splitting that is linear in k, or one with a coefficient under 0.05 eV Å.", "Spins at the conduction edge: the band's two branches lie within 1 meV of each other. Near Γ they have no splitting that is linear in k, or one with a coefficient under 0.05 eV Å."]}, "run_times": {"this_property": ["r²SCAN+SOC single point with band energies (8 atoms, 96 k-points, with a search for the band edges over many further k-points): 15 s on 16 vCPUs (AMD EPYC)."]}}